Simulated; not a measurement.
{"formula": "Ag2ZnSiSe4", "space_group": "I-4", "property": "Seebeck coefficient against doping and temperature", "of": {"carriers": "holes"}, "method": {"name": "Boltzmann equation at a constant relaxation time, on r²SCAN's bands with spin–orbit coupling", "program": "The DFT code and BoltzTraP2 26.3.1"}, "notes": ["BoltzTraP2 interpolated the bands from 448 k-points that symmetry leaves distinct, and misses further points near the edges by about 2 meV.", "Each mass is that of one parabolic band with as many holes and the same conductivity or Seebeck coefficient.", "The values without an axis are for grains of all orientations side by side.", "While one sign of carrier conducts, the coefficient depends on how the relaxation time changes with energy, and not on its length. The second set of values has scattering in proportion to the density of states, which in doped crystals missed measurements by more, nearly always falling short, and sometimes had the wrong sign.", "Doping only moves the Fermi level in the static crystal's bands, which is crude at 10²¹ per cm³. Phonon drag and polarons are left out, and whether the crystal can be so doped or so heated isn't calculated.", "The remaining notes are on the crystal's structure and ground state.", "r²SCAN puts Cu's and Ag's filled d levels too high, so such a compound's gap is typically 0.6 to 1.1 eV too narrow, and can close."], "caution": "Some of these results are doubtful; see the notes after them.", "structure": {"cell": {"a": 5.981, "c": 10.79}, "sites": [["Ag", "2a", 0, 0, 0], ["Ag", "2c", 0, 0.5, 0.25], ["Zn", "2b", 0, 0, 0.5], ["Si", "2d", 0, 0.5, 0.75], ["Se", "8g", 0.2096, 0.2645, 0.6295]], "relaxed_in": "r²SCAN", "starting_structure": "a calculated one, made by putting other elements into a structure from the Materials Project or the Crystallography Open Database and relaxing it with the learned potential PET-OMat"}, "values": {"net_doping_per_cm3": [1e+18, 1e+19, 1e+20, 1e+21], "seebeck_coefficient_microvolt_per_K": {"300 K": [643, 447, 266, 113], "600 K": [749, 550, 354, 165], "900 K": [783, 588, 390, 193]}, "seebeck_coefficient_with_scattering_by_density_of_states_microvolt_per_K": {"300 K": [479, 285, 122, 54], "600 K": [643, 445, 256, 111], "900 K": [416, 520, 329, 155]}, "seebeck_coefficient_by_axis_microvolt_per_K": {"a": {"300 K": [659, 462, 276, 116], "600 K": [754, 555, 358, 167], "900 K": [785, 590, 392, 194]}, "c": {"300 K": [608, 413, 239, 103], "600 K": [734, 536, 341, 159], "900 K": [775, 581, 384, 190]}}, "conductivity_over_relaxation_time_1e18_per_ohm_m_s": {"300 K": [0.028, 0.28, 2.7, 22], "600 K": [0.021, 0.21, 2.0, 18], "900 K": [0.016, 0.16, 1.6, 15]}, "conductivity_over_relaxation_time_by_axis_1e18_per_ohm_m_s": {"a": {"300 K": [0.029, 0.29, 2.9, 25], "600 K": [0.023, 0.23, 2.3, 21], "900 K": [0.019, 0.19, 1.9, 17]}, "c": {"300 K": [0.026, 0.26, 2.3, 16], "600 K": [0.016, 0.16, 1.5, 13], "900 K": [0.012, 0.12, 1.2, 11]}}, "undoped_seebeck_coefficient_microvolt_per_K": {"900 K": -581}, "undoped_seebeck_coefficient_with_scattering_by_density_of_states_microvolt_per_K": {"900 K": -698}, "undoped_seebeck_coefficient_by_axis_microvolt_per_K": {"a": {"900 K": -559}, "c": {"900 K": -626}}, "undoped_conductivity_over_relaxation_time_1e18_per_ohm_m_s": {"900 K": 0.0024}, "undoped_conductivity_over_relaxation_time_by_axis_1e18_per_ohm_m_s": {"a": {"900 K": 0.0024}, "c": {"900 K": 0.0024}}, "undoped_carriers_of_each_sign_per_cm3": {"900 K": 1.4e+16}, "fermi_level_below_the_valence_band_top_eV": {"300 K": [-0.11, -0.05, 0.02, 0.1], "600 K": [-0.31, -0.19, -0.07, 0.07], "900 K": [-0.53, -0.35, -0.17, 0.03]}, "conductivity_mass_in_electron_masses": {"300 K": [1.0, 1.0, 1.1, 1.3], "600 K": [1.4, 1.4, 1.4, 1.6], "900 K": [1.7, 1.7, 1.7, 1.9]}, "seebeck_mass_in_electron_masses": {"300 K": [3.2, 3.2, 3.6, 4.2], "600 K": [3.6, 3.6, 3.6, 3.5], "900 K": [3.2, 3.2, 3.2, 3.0]}, "highest_power_factor_over_relaxation_time_1e10_W_per_m_K2_s": {"300 K": 29, "600 K": 49, "900 K": 56}, "doping_at_that_power_factor_per_cm3": {"300 K": 6e+20, "600 K": 9e+20, "900 K": 1e+21}, "seebeck_coefficient_at_that_power_factor_microvolt_per_K": {"300 K": 141, "600 K": 177, "900 K": 193}, "gap_of_these_bands_eV": 1.35}, "ground_state": {"method": "r²SCAN", "program": "dft", "energy_above_hull_meV_per_atom": 6, "magnetic_order": "none"}, "notes_on_the_results": {"notes": ["The bands have a gap of 1.35 eV, against a gap of 1.40 eV without spin–orbit coupling.", "Within 0.3 eV of their top, the valence bands have maxima at Γ (one valley), at a point near k = (0.58, 0.03, 0) (4 valleys, with one spin, 0.04 eV lower), at a point near k = (0.58, 0.03, 0) (4 valleys, with one spin, 0.06 eV lower) and at Γ (one valley, 0.16 eV lower). Here k is in the reciprocal axes of the conventional cell. Valleys with a barrier of under 15 meV between them count as one. Where the coupling parts the spins, a valley that is named for a point may lie beside it.", "At 900 K and light doping, the undoped crystal's own electrons and holes shrink the second set's values, which then hang on the gap.", "The undoped values hang on the gap, and the coefficient above all on the assumption that electrons and holes have the same relaxation time. At 900 K they hold only for a perfect crystal, since a real one's defects can outnumber so few carriers. At 900 K the coefficient can be tens of μV/K off, since the sums count no state over 18 kT from the Fermi level. At 300 and 600 K the gap is too wide for the sums to give them.", "The highest power factor is sought among the dopings of 10¹⁷ to 10²¹ per cm³ that give the coefficient the carriers' own sign, and leave the Fermi level within 0.5 eV of the gap. At 900 K it is still rising at one of those limits."], "on_the_method": {"known_error": "In our only tests with gaps over 1 eV in r²SCAN, on three oxides and TiCoSb, whose gaps reach 2.2 eV, it fell short of all 14 measured coefficients, typically by a third."}}, "run_times": {"this_property": ["r²SCAN+SOC single point with band energies, 4 runs (8 atoms, 4×4×4 k-mesh): from 13 s (bands at 21 k-points) to 69 s (bands at 253 k-points) on 16 vCPUs (AMD EPYC), summing to 2.3 min.", "BoltzTraP2, band interpolation and Boltzmann transport (8 atoms, 10 bands, 448 irreducible k-points): 17 s on 4 vCPUs (AMD EPYC).", "BoltzTraP2, band interpolation and search for valleys (8 atoms, 10 bands, 448 irreducible k-points): 16 s on 4 vCPUs (AMD EPYC).", "Together these used 39 vCPU-minutes."]}}